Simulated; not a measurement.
{"pair": "C–Ba", "atomic_numbers": [6, 56], "series": ["Short-range repulsion between C and another atom", "Short-range repulsion between Ba and another atom"], "about": "The energy of two neutral atoms as they're pushed together, over that of the separate atoms in the same method. It sets how an ion scatters and slows in plasma etching, sputtering and implantation. Each value is that of the lowest electronic state found with the nuclei at rest. A real collision can be too fast to stay in that state, and can eject electrons, and in a solid the neighbours change the last few eV.", "method": "All-electron calculations in PySCF, spin-unrestricted, with scalar relativity (spin-free X2C), Gaussian nuclei, density fitting and no spin–orbit coupling. The basis is Dyall's uncontracted all-electron triple-zeta one, to which we added even-tempered diffuse functions, and d and f functions in its gaps. It has no counterpoise correction. Of the functionals, r²SCAN is the main one, and only ωB97M-V has a term for dispersion.", "search": "At each distance r²SCAN searched the spins and the numbers of filled σ, π, δ and φ orbitals, in the like double-zeta basis, with real orbitals and the symmetry C2v. It moved one electron at a time, tried the neighbouring distances' configurations and orbitals, and tried opposite spins on the two atoms. The other methods ranked up to twelve of its configurations within 2 eV of its lowest, in that basis. Its own lowest few and each of theirs were then run in the triple-zeta basis, where each method gives its lowest. They all start from r²SCAN's orbitals, so they can miss a state that it puts higher or lacks, as where Hartree–Fock would part the two spins further, or slide into another of the same symmetry. No solution's stability was tested, so one may be a saddle point, and too high. For each free atom, up to eight within 2 eV were run in every method. A d-block atom was also run from every high-spin filling of its s and d orbitals, and of their hybrids. Under about 100 eV, Hartree–Fock then made a like search of its own for the pair, and gives the lower of its two results. MP2 and CCSD(T) weren't run on that search's states.", "correlated_methods": "CCSD(T) is unrestricted MP2 in the triple-zeta basis, plus the difference between CCSD(T) and MP2 in the double-zeta one, without its highest empty orbitals. For the pair it's the lowest over the configurations that are lowest in r²SCAN, ωB97M-V or MP2. A run with an amplitude over 0.6 has broken down, and isn't counted, for the pair or for an atom. CCSD(T) also needs the same Hartree–Fock determinant in both bases. So under 100 eV it isn't given where a jump in the difference between their MP2 correlation energies suggests otherwise, as at about 0.2% of points. MP2 and CCSD(T) correlate the outer 34 of the 62 electrons, and are given only at distances where a gap still lies between those and the rest. In MP2 tests of four heavy pairs that freeze shallow shells, that raised the repulsion by up to 4% at 20 to 110 eV, and by up to 16% at a few eV.", "formulas": "ZBL, Kr–C and Molière aren't calculations of this pair. They're the general screened Coulomb formulas that simulators of sputtering and implantation use, with the last two on Firsov's screening length, as in SDTrimSP's manual (Mutzke et al., report IPP 2019-02).", "numerical_checks": "A sample of 89 pairs was searched again, about twice as widely. Atoms with open d shells are the hardest to search, and there is one such atom in 39 of those pairs, and two in 14. Of the sample's 1845 distances, the second search was over 0.05 eV lower at 5 (at worst by 0.08 eV, for Mg–La at 2.2 Å, or 4% of its energy of 2.11 eV), and the first at 4 (at worst by 0.12 eV, for Br–Zr at 2 Å, or 7.1% of its energy of -1.67 eV). At 24 test geometries of 12 pairs, a much finer grid, exact integrals on the same density, and dropping fewer nearly dependent functions each moved r²SCAN's repulsion by at most 0.004 eV, and at most 0.7%.", "lab_check": "This sort of pair hasn't been checked against measurements, which we have only for pairs of noble gases. Pairs of noble gases missed our check against 26 curves of 14 pairs, which were fitted to the scattering of fast beams between 1954 and 1974, and mostly come from one review (Leonas, Sov. Phys. Usp. 15, 266 (1973)). At the middles of those curves, from 0.4 to 78 eV, r²SCAN's closest approach is off by a mean 5.4% (the mark was 5%, the signed mean is +3.7% and the worst 13%), CCSD(T)'s by 5.4% and the ZBL formula's by 9.7%. In its changes between pairs, of a mean 0.61 Å, r²SCAN is off by 21% (the mark was a third), with the right sign in 219 of the 222 over 0.1 Å.", "free_atoms_in_r²SCAN": {"C": {"spin": 2, "highest_filled_level_eV": -6.57}, "Ba": {"spin": 0, "highest_filled_level_eV": -3.21}}, "energies_eV": [{"distance_Å": 0.15, "r²SCAN": 10861.6, "LDA": 10848.2, "PBE0": 10860.0, "ωB97M-V": 10863.3, "Hartree–Fock": 10876.7, "MP2": 10867.6, "CCSD(T)": 10868.8, "ZBL": 11035.8, "Kr–C": 10673.3, "Molière": 10249.2}, {"distance_Å": 0.2, "r²SCAN": 6250.5, "LDA": 6239.3, "PBE0": 6249.7, "ωB97M-V": 6252.3, "Hartree–Fock": 6265.0, "MP2": 6256.8, "CCSD(T)": 6257.7, "ZBL": 6320.9, "Kr–C": 6118.0, "Molière": 5932.6}, {"distance_Å": 0.25, "r²SCAN": 3861.5, "LDA": 3852.2, "PBE0": 3861.2, "ωB97M-V": 3862.9, "Hartree–Fock": 3873.0, "MP2": 3865.1, "CCSD(T)": 3866.1, "ZBL": 3933.1, "Kr–C": 3826.8, "Molière": 3784.9}, {"distance_Å": 0.3, "r²SCAN": 2544.2, "LDA": 2535.5, "PBE0": 2543.7, "ωB97M-V": 2545.3, "Hartree–Fock": 2555.1, "MP2": 2547.0, "CCSD(T)": 2548.0, "ZBL": 2587.8, "Kr–C": 2532.6, "Molière": 2578.1}, {"distance_Å": 0.35, "r²SCAN": 1771.2, "LDA": 1763.1, "PBE0": 1771.1, "ωB97M-V": 1772.8, "Hartree–Fock": 1782.6, "MP2": 1774.5, "CCSD(T)": 1775.5, "ZBL": 1774.5, "Kr–C": 1744.3, "Molière": 1838.4}, {"distance_Å": 0.4, "r²SCAN": 1279.1, "LDA": 1271.5, "PBE0": 1279.2, "ωB97M-V": 1280.9, "Hartree–Fock": 1291.1, "MP2": 1282.9, "CCSD(T)": 1283.9, "ZBL": 1256.7, "Kr–C": 1238.1, "Molière": 1354.7}, {"distance_Å": 0.45, "r²SCAN": 940.1, "LDA": 933.0, "PBE0": 940.3, "ωB97M-V": 941.9, "Hartree–Fock": 951.9, "MP2": 943.9, "CCSD(T)": 944.9, "ZBL": 913.4, "Kr–C": 900.3, "Molière": 1022.5}, {"distance_Å": 0.5, "r²SCAN": 698.3, "LDA": 691.9, "PBE0": 698.5, "ωB97M-V": 699.9, "Hartree–Fock": 709.5, "MP2": 701.8, "CCSD(T)": 702.8, "ZBL": 678.3, "Kr–C": 667.7, "Molière": 785.7}, {"distance_Å": 0.6, "r²SCAN": 401.0, "LDA": 396.1, "PBE0": 401.4, "ωB97M-V": 402.7, "Hartree–Fock": 410.3, "MP2": 404.2, "CCSD(T)": 405.1, "ZBL": 393.7, "Kr–C": 385.4, "Molière": 481.8}, {"distance_Å": 0.7, "r²SCAN": 244.2, "LDA": 240.0, "PBE0": 244.7, "ωB97M-V": 245.7, "Hartree–Fock": 253.2, "MP2": 246.9, "CCSD(T)": 247.8, "ZBL": 240.6, "Kr–C": 234.0, "Molière": 305.9}, {"distance_Å": 0.8, "r²SCAN": 154.9, "LDA": 151.4, "PBE0": 155.4, "ωB97M-V": 156.2, "Hartree–Fock": 163.0, "MP2": 157.2, "CCSD(T)": 158.0, "ZBL": 152.8, "Kr–C": 147.6, "Molière": 198.7}, {"distance_Å": 0.9, "r²SCAN": 99.05, "LDA": 96.15, "PBE0": 99.47, "ωB97M-V": 100.2, "Hartree–Fock": 106.0, "MP2": 101.0, "CCSD(T)": 101.7, "ZBL": 99.97, "Kr–C": 95.98, "Molière": 131.3}, {"distance_Å": 1.0, "r²SCAN": 62.06, "LDA": 59.68, "PBE0": 62.39, "ωB97M-V": 62.97, "Hartree–Fock": 67.95, "MP2": 63.67, "CCSD(T)": 64.28, "ZBL": 66.98, "Kr–C": 63.84, "Molière": 87.87}, {"distance_Å": 1.1, "r²SCAN": 37.83, "LDA": 35.9, "PBE0": 38.1, "ωB97M-V": 38.6, "Hartree–Fock": 42.85, "MP2": 39.22, "CCSD(T)": 39.71, "ZBL": 45.79, "Kr–C": 43.24, "Molière": 59.41}, {"distance_Å": 1.2, "r²SCAN": 22.41, "LDA": 20.84, "PBE0": 22.64, "ωB97M-V": 23.1, "Hartree–Fock": 26.84, "MP2": 23.62, "CCSD(T)": 24.05, "ZBL": 31.85, "Kr–C": 29.7, "Molière": 40.51}, {"distance_Å": 1.3, "r²SCAN": 12.76, "LDA": 11.48, "PBE0": 13.0, "ωB97M-V": 13.46, "Hartree–Fock": 16.87, "MP2": 13.85, "CCSD(T)": 14.25, "ZBL": 22.5, "Kr–C": 20.63, "Molière": 27.82}, {"distance_Å": 1.4, "r²SCAN": 6.723, "LDA": 5.654, "PBE0": 6.982, "ωB97M-V": 7.474, "Hartree–Fock": 10.71, "MP2": 7.738, "CCSD(T)": 8.142, "ZBL": 16.12, "Kr–C": 14.46, "Molière": 19.21}, {"distance_Å": 1.5, "r²SCAN": 2.939, "LDA": 1.992, "PBE0": 3.214, "ωB97M-V": 3.731, "Hartree–Fock": 6.877, "MP2": 3.883, "CCSD(T)": 4.297, "ZBL": 11.7, "Kr–C": 10.2, "Molière": 13.34}, {"distance_Å": 1.6, "r²SCAN": 0.592, "LDA": -0.281, "PBE0": 0.868, "ωB97M-V": 1.379, "Hartree–Fock": 4.456, "MP2": 1.463, "CCSD(T)": 1.871, "ZBL": 8.593, "Kr–C": 7.246, "Molière": 9.303}, {"distance_Å": 1.8, "r²SCAN": -1.638, "LDA": -2.422, "PBE0": -1.388, "ωB97M-V": -0.966, "Hartree–Fock": 1.649, "MP2": -0.859, "CCSD(T)": -0.553, "ZBL": 4.79, "Kr–C": 3.706, "Molière": 4.576}, {"distance_Å": 2.0, "r²SCAN": -2.653, "LDA": -3.102, "PBE0": -2.338, "ωB97M-V": -1.816, "Hartree–Fock": -0.296, "MP2": -1.524, "CCSD(T)": -1.411, "ZBL": 2.774, "Kr–C": 1.923, "Molière": 2.279}], "closest_approach": {"about": "The turning point of a head-on collision with that energy in the centre-of-mass frame, by interpolating each method's energies.", "values": [{"energy_eV": 1, "distance_Å": {"r²SCAN": 1.578, "LDA": 1.537, "PBE0": 1.592, "ωB97M-V": 1.622, "Hartree–Fock": 1.849, "MP2": 1.627, "CCSD(T)": 1.652, "ZBL": 2.407, "Kr–C": 2.203, "Molière": 2.24}, "formulas'_errors_in_%_of_r²SCAN's_distance": {"ZBL": 52.6, "Kr–C": 39.6, "Molière": 42.0}, "of_the_methods_but_Hartree–Fock": {"spread_in_%_of_r²SCAN's_distance": 7.3, "against_ZBL": "all stop the atoms closer together"}}, {"energy_eV": 3, "distance_Å": {"r²SCAN": 1.498, "LDA": 1.467, "PBE0": 1.507, "ωB97M-V": 1.526, "Hartree–Fock": 1.694, "MP2": 1.531, "CCSD(T)": 1.547, "ZBL": 1.971, "Kr–C": 1.864, "Molière": 1.921}, "formulas'_errors_in_%_of_r²SCAN's_distance": {"ZBL": 31.6, "Kr–C": 24.4, "Molière": 28.2}, "of_the_methods_but_Hartree–Fock": {"spread_in_%_of_r²SCAN's_distance": 5.3, "against_ZBL": "all stop the atoms closer together"}}, {"energy_eV": 10, "distance_Å": {"r²SCAN": 1.34, "LDA": 1.321, "PBE0": 1.344, "ωB97M-V": 1.352, "Hartree–Fock": 1.415, "MP2": 1.357, "CCSD(T)": 1.364, "ZBL": 1.55, "Kr–C": 1.506, "Molière": 1.58}, "formulas'_errors_in_%_of_r²SCAN's_distance": {"ZBL": 15.7, "Kr–C": 12.4, "Molière": 17.9}, "of_the_methods_but_Hartree–Fock": {"spread_in_%_of_r²SCAN's_distance": 3.2, "against_ZBL": "all stop the atoms closer together"}}, {"energy_eV": 30, "distance_Å": {"r²SCAN": 1.145, "LDA": 1.134, "PBE0": 1.147, "ωB97M-V": 1.15, "Hartree–Fock": 1.176, "MP2": 1.153, "CCSD(T)": 1.156, "ZBL": 1.217, "Kr–C": 1.197, "Molière": 1.28}, "formulas'_errors_in_%_of_r²SCAN's_distance": {"ZBL": 6.3, "Kr–C": 4.6, "Molière": 11.8}, "of_the_methods_but_Hartree–Fock": {"spread_in_%_of_r²SCAN's_distance": 2.0, "against_ZBL": "all stop the atoms closer together"}}, {"energy_eV": 100, "distance_Å": {"r²SCAN": 0.898, "LDA": 0.891, "PBE0": 0.899, "ωB97M-V": 0.9, "Hartree–Fock": 0.913, "MP2": 0.902, "CCSD(T)": 0.904, "ZBL": 0.9, "Kr–C": 0.89, "Molière": 0.967}, "formulas'_errors_in_%_of_r²SCAN's_distance": {"ZBL": 0.2, "Kr–C": -0.9, "Molière": 7.8}, "of_the_methods_but_Hartree–Fock": {"spread_in_%_of_r²SCAN's_distance": 1.4, "against_ZBL": "they disagree on the sign"}}, {"energy_eV": 300, "distance_Å": {"r²SCAN": 0.657, "LDA": 0.654, "PBE0": 0.658, "ωB97M-V": 0.658, "Hartree–Fock": 0.664, "MP2": 0.659, "CCSD(T)": 0.66, "ZBL": 0.654, "Kr–C": 0.649, "Molière": 0.704}, "formulas'_errors_in_%_of_r²SCAN's_distance": {"ZBL": -0.5, "Kr–C": -1.2, "Molière": 7.2}, "of_the_methods_but_Hartree–Fock": {"spread_in_%_of_r²SCAN's_distance": 0.9, "against_ZBL": "all stop the atoms farther apart"}}, {"energy_eV": 1000, "distance_Å": {"r²SCAN": 0.4398, "LDA": 0.4386, "PBE0": 0.4398, "ωB97M-V": 0.4401, "Hartree–Fock": 0.4418, "MP2": 0.4404, "CCSD(T)": 0.4406, "ZBL": 0.4354, "Kr–C": 0.4331, "Molière": 0.4541}, "formulas'_errors_in_%_of_r²SCAN's_distance": {"ZBL": -1.0, "Kr–C": -1.5, "Molière": 3.3}, "of_the_methods_but_Hartree–Fock": {"spread_in_%_of_r²SCAN's_distance": 0.5, "against_ZBL": "all stop the atoms farther apart"}}, {"energy_eV": 3000, "distance_Å": {"r²SCAN": 0.2794, "LDA": 0.279, "PBE0": 0.2794, "ωB97M-V": 0.2794, "Hartree–Fock": 0.2798, "MP2": 0.2795, "CCSD(T)": 0.2795, "ZBL": 0.2817, "Kr–C": 0.2788, "Molière": 0.2794}, "formulas'_errors_in_%_of_r²SCAN's_distance": {"ZBL": 0.8, "Kr–C": -0.2, "Molière": 0.0}, "of_the_methods_but_Hartree–Fock": {"spread_in_%_of_r²SCAN's_distance": 0.2, "against_ZBL": "all stop the atoms closer together"}}]}, "momentum_transfer_cross_section": {"about": "The classical scattering integral of 1 − cos θ over the impact area, at that energy in the centre-of-mass frame, by our own quadrature. A calculated curve counts only where it's positive, so the pair's attraction is left out. The nuclear stopping is the energy that the moving atom loses to one at rest, integrated over the impact area, and so is that area times half its loss in a head-on collision. It's for the elements' mean masses, and leaves out electronic stopping.", "values": [{"energy_eV": 100, "area_Å²": {"r²SCAN": 3.01, "LDA": 2.97, "PBE0": 3.01, "ωB97M-V": 3.02, "Hartree–Fock": 3.1, "MP2": 3.04, "CCSD(T)": 3.05, "ZBL": 3.08, "Kr–C": 3.01, "Molière": 3.53}, "formulas'_errors_in_%_of_r²SCAN's_area": {"ZBL": 2.4, "Kr–C": 0.1, "Molière": 17.2}, "nuclear_stopping": {"C on Ba": {"energy_in_the_laboratory_eV": 109, "eV_Å²": {"r²SCAN": 48.4, "ZBL": 49.6}}, "Ba on C": {"energy_in_the_laboratory_eV": 1243, "eV_Å²": {"r²SCAN": 553.0, "ZBL": 567.0}}}}, {"energy_eV": 300, "area_Å²": {"r²SCAN": 1.72, "LDA": 1.71, "PBE0": 1.73, "ωB97M-V": 1.73, "Hartree–Fock": 1.76, "MP2": 1.74, "CCSD(T)": 1.74, "ZBL": 1.69, "Kr–C": 1.66, "Molière": 1.97}, "formulas'_errors_in_%_of_r²SCAN's_area": {"ZBL": -2.0, "Kr–C": -3.6, "Molière": 14.4}, "nuclear_stopping": {"C on Ba": {"energy_in_the_laboratory_eV": 326, "eV_Å²": {"r²SCAN": 83.2, "ZBL": 81.6}}, "Ba on C": {"energy_in_the_laboratory_eV": 3730, "eV_Å²": {"r²SCAN": 952.0, "ZBL": 933.0}}}}, {"energy_eV": 1000, "area_Å²": {"r²SCAN": 0.807, "LDA": 0.802, "PBE0": 0.808, "ωB97M-V": 0.809, "Hartree–Fock": 0.816, "MP2": 0.81, "CCSD(T)": 0.811, "ZBL": 0.788, "Kr–C": 0.78, "Molière": 0.891}, "formulas'_errors_in_%_of_r²SCAN's_area": {"ZBL": -2.3, "Kr–C": -3.4, "Molière": 10.3}, "nuclear_stopping": {"C on Ba": {"energy_in_the_laboratory_eV": 1087, "eV_Å²": {"r²SCAN": 130.0, "ZBL": 127.0}}, "Ba on C": {"energy_in_the_laboratory_eV": 12433, "eV_Å²": {"r²SCAN": 1480.0, "ZBL": 1450.0}}}}, {"energy_eV": 3000, "area_Å²": {"r²SCAN": 0.352, "LDA": 0.351, "PBE0": 0.352, "ωB97M-V": 0.352, "Hartree–Fock": 0.354, "MP2": 0.353, "CCSD(T)": 0.353, "ZBL": 0.351, "Kr–C": 0.346, "Molière": 0.365}, "formulas'_errors_in_%_of_r²SCAN's_area": {"ZBL": -0.3, "Kr–C": -1.7, "Molière": 3.6}, "nuclear_stopping": {"C on Ba": {"energy_in_the_laboratory_eV": 3262, "eV_Å²": {"r²SCAN": 170.0, "ZBL": 169.0}}, "Ba on C": {"energy_in_the_laboratory_eV": 37300, "eV_Å²": {"r²SCAN": 1940.0, "ZBL": 1940.0}}}}]}, "electronic_states": {"about": "In r²SCAN. The screening is the energy as a share of the bare nuclei's repulsion. The spin is the excess of electrons with one spin over those with the other, or 2S. Where S² is well over S(S + 1), the determinant mixes several spin states, and its spin needn't be the true ground state's. Other methods' spins are given where their lowest configuration's differs. A dipole is positive if the second atom's end is. The next configuration's energy is over the lowest's, and is given only where one that was run lies within 1 eV. It has to differ in its numbers of σ, π, δ or φ electrons, or of doubly filled orbitals.", "values": [{"distance_Å": 0.15, "screening": 0.337, "electrons": "25 σ, 28 π, 9 δ", "spin": 2, "S²": 2.0, "highest_filled_level_eV": -1.58, "dipole_D": 2.92, "spin_in_other_methods": {"LDA": 0, "Hartree–Fock": 0, "MP2": 0, "CCSD(T)": 0}, "next_configuration_eV": 0.96, "starts_tried": 13}, {"distance_Å": 0.2, "screening": 0.258, "electrons": "25 σ, 28 π, 9 δ", "spin": 2, "S²": 2.0, "highest_filled_level_eV": -1.76, "dipole_D": 2.74, "spin_in_other_methods": {"LDA": 0, "MP2": 0, "CCSD(T)": 0}, "starts_tried": 14}, {"distance_Å": 0.25, "screening": 0.2, "electrons": "25 σ, 28 π, 9 δ", "spin": 2, "S²": 2.0, "highest_filled_level_eV": -1.52, "dipole_D": 2.44, "spin_in_other_methods": {"PBE0": 0, "ωB97M-V": 0, "Hartree–Fock": 0, "MP2": 0, "CCSD(T)": 0}, "next_configuration_eV": 0.5, "starts_tried": 12}, {"distance_Å": 0.3, "screening": 0.158, "electrons": "26 σ, 28 π, 8 δ", "spin": 0, "S²": 0.0, "highest_filled_level_eV": -3.18, "dipole_D": 5.21, "starts_tried": 12}, {"distance_Å": 0.35, "screening": 0.128, "electrons": "26 σ, 28 π, 8 δ", "spin": 0, "S²": 0.0, "highest_filled_level_eV": -3.36, "dipole_D": 4.76, "starts_tried": 9}, {"distance_Å": 0.4, "screening": 0.106, "electrons": "26 σ, 28 π, 8 δ", "spin": 0, "S²": 0.0, "highest_filled_level_eV": -3.43, "dipole_D": 4.33, "starts_tried": 8}, {"distance_Å": 0.45, "screening": 0.0874, "electrons": "26 σ, 28 π, 8 δ", "spin": 0, "S²": 0.0, "highest_filled_level_eV": -3.3, "dipole_D": 4.04, "starts_tried": 8}, {"distance_Å": 0.5, "screening": 0.0722, "electrons": "26 σ, 28 π, 8 δ", "spin": 0, "S²": 0.06, "highest_filled_level_eV": -3.14, "dipole_D": 3.3, "next_configuration_eV": 0.68, "starts_tried": 8}, {"distance_Å": 0.6, "screening": 0.0497, "electrons": "26 σ, 28 π, 8 δ", "spin": 2, "S²": 2.0, "highest_filled_level_eV": -2.92, "dipole_D": 1.66, "starts_tried": 13}, {"distance_Å": 0.7, "screening": 0.0353, "electrons": "26 σ, 28 π, 8 δ", "spin": 0, "S²": 0.0, "highest_filled_level_eV": -2.56, "dipole_D": -1.46, "spin_in_other_methods": {"Hartree–Fock": 2}, "next_configuration_eV": 0.81, "starts_tried": 12}, {"distance_Å": 0.8, "screening": 0.0256, "electrons": "26 σ, 28 π, 8 δ", "spin": 0, "S²": 0.0, "highest_filled_level_eV": -3.61, "dipole_D": 0.19, "starts_tried": 6}, {"distance_Å": 0.9, "screening": 0.0184, "electrons": "26 σ, 28 π, 8 δ", "spin": 0, "S²": 0.0, "highest_filled_level_eV": -4.63, "dipole_D": 1.85, "starts_tried": 5}, {"distance_Å": 1.0, "screening": 0.0128, "electrons": "26 σ, 28 π, 8 δ", "spin": 0, "S²": 0.0, "highest_filled_level_eV": -5.08, "dipole_D": 3.27, "starts_tried": 5}, {"distance_Å": 1.1, "screening": 0.0086, "electrons": "26 σ, 28 π, 8 δ", "spin": 0, "S²": 0.0, "highest_filled_level_eV": -5.13, "dipole_D": 4.41, "starts_tried": 5}, {"distance_Å": 1.2, "screening": 0.00556, "electrons": "26 σ, 28 π, 8 δ", "spin": 0, "S²": 0.0, "highest_filled_level_eV": -5.03, "dipole_D": 5.27, "starts_tried": 5}, {"distance_Å": 1.3, "screening": 0.00343, "electrons": "26 σ, 28 π, 8 δ", "spin": 0, "S²": 0.0, "highest_filled_level_eV": -4.76, "dipole_D": 5.75, "starts_tried": 8}, {"distance_Å": 1.4, "screening": 0.00195, "electrons": "26 σ, 28 π, 8 δ", "spin": 0, "S²": 0.0, "highest_filled_level_eV": -4.43, "dipole_D": 5.9, "starts_tried": 8}, {"distance_Å": 1.5, "screening": 0.000911, "electrons": "26 σ, 28 π, 8 δ", "spin": 0, "S²": 0.0, "highest_filled_level_eV": -4.11, "dipole_D": 6.0, "starts_tried": 7}, {"distance_Å": 1.6, "screening": 0.000196, "electrons": "26 σ, 28 π, 8 δ", "spin": 0, "S²": 0.0, "highest_filled_level_eV": -3.81, "dipole_D": 6.2, "next_configuration_eV": 0.98, "starts_tried": 7}, {"distance_Å": 1.8, "screening": -0.000609, "electrons": "26 σ, 28 π, 8 δ", "spin": 0, "S²": 0.0, "highest_filled_level_eV": -3.34, "dipole_D": 6.92, "spin_in_other_methods": {"Hartree–Fock": 2}, "next_configuration_eV": 0.22, "starts_tried": 19}, {"distance_Å": 2.0, "screening": -0.0011, "electrons": "27 σ, 27 π, 8 δ", "spin": 2, "S²": 2.01, "highest_filled_level_eV": -2.76, "dipole_D": 6.95, "spin_in_other_methods": {"Hartree–Fock": 4}, "next_configuration_eV": 0.45, "starts_tried": 19}]}, "convergence_with_the_basis": [{"distance_Å": 0.3, "r²SCAN_eV": {"double_zeta": 2557.7, "triple_zeta": 2544.2, "quadruple_zeta": 2541.2}, "triple_over_quadruple_in_%": 0.1}, {"distance_Å": 0.7, "r²SCAN_eV": {"double_zeta": 250.4, "triple_zeta": 244.2, "quadruple_zeta": 243.6}, "triple_over_quadruple_in_%": 0.2}, {"distance_Å": 1.2, "r²SCAN_eV": {"double_zeta": 23.22, "triple_zeta": 22.41, "quadruple_zeta": 22.27}, "triple_over_quadruple_in_%": 0.6}, {"distance_Å": 1.5, "r²SCAN_eV": {"double_zeta": 3.25, "triple_zeta": 2.939, "quadruple_zeta": 2.899}, "triple_over_quadruple_in_%": 1.4}], "against_VASP": {"about": "How close VASP's PAW files can come. These are other runs than those above: r²SCAN without spin and with Fermi smearing of 0.3 eV, for the pair and its atoms, so that both codes treat spin and occupations alike. The values are free energies. VASP had its PBE-made files, a cubic box of 11 Å and the stated cutoff. Its error is against PySCF with all electrons, and includes those of its frozen cores, its overlapping spheres, its cutoff and its box, and that of PySCF's basis. The box's reached 3.5% in tests with Cs, at 3 eV. VASP's error is given as a percentage only where the all-electron repulsion is over 3 eV. A null is a run that didn't converge or finish, as VASP's may not where its spheres overlap far.", "values": [{"distance_Å": 0.7, "all_electrons_eV": 243.2, "VASP_eV": {"C and Ba_sv at 400 eV": 244.2, "C_h_GW and Ba_sv_GW at 900 eV": 235.8}, "error_in_%": {"C and Ba_sv at 400 eV": 0.4, "C_h_GW and Ba_sv_GW at 900 eV": -3.0}}, {"distance_Å": 0.8, "all_electrons_eV": 154.0, "VASP_eV": {"C and Ba_sv at 400 eV": 167.1, "C_h_GW and Ba_sv_GW at 900 eV": 157.5}, "error_in_%": {"C and Ba_sv at 400 eV": 8.5, "C_h_GW and Ba_sv_GW at 900 eV": 2.3}}, {"distance_Å": 0.9, "all_electrons_eV": 98.17, "VASP_eV": {"C and Ba_sv at 400 eV": 113.5, "C_h_GW and Ba_sv_GW at 900 eV": 101.2}, "error_in_%": {"C and Ba_sv at 400 eV": 15.6, "C_h_GW and Ba_sv_GW at 900 eV": 3.1}}, {"distance_Å": 1.0, "all_electrons_eV": 61.18, "VASP_eV": {"C and Ba_sv at 400 eV": 75.22, "C_h_GW and Ba_sv_GW at 900 eV": 62.74}, "error_in_%": {"C and Ba_sv at 400 eV": 22.9, "C_h_GW and Ba_sv_GW at 900 eV": 2.5}}, {"distance_Å": 1.1, "all_electrons_eV": 36.95, "VASP_eV": {"C and Ba_sv at 400 eV": 48.16, "C_h_GW and Ba_sv_GW at 900 eV": 37.68}, "error_in_%": {"C and Ba_sv at 400 eV": 30.3, "C_h_GW and Ba_sv_GW at 900 eV": 2.0}}, {"distance_Å": 1.2, "all_electrons_eV": 21.52, "VASP_eV": {"C and Ba_sv at 400 eV": 29.64, "C_h_GW and Ba_sv_GW at 900 eV": 21.88}, "error_in_%": {"C and Ba_sv at 400 eV": 37.7, "C_h_GW and Ba_sv_GW at 900 eV": 1.7}}, {"distance_Å": 1.3, "all_electrons_eV": 11.87, "VASP_eV": {"C and Ba_sv at 400 eV": 17.39, "C_h_GW and Ba_sv_GW at 900 eV": 12.06}, "error_in_%": {"C and Ba_sv at 400 eV": 46.5, "C_h_GW and Ba_sv_GW at 900 eV": 1.6}}, {"distance_Å": 1.4, "all_electrons_eV": 5.831, "VASP_eV": {"C and Ba_sv at 400 eV": 9.48, "C_h_GW and Ba_sv_GW at 900 eV": 5.946}, "error_in_%": {"C and Ba_sv at 400 eV": 62.6, "C_h_GW and Ba_sv_GW at 900 eV": 2.0}}, {"distance_Å": 1.5, "all_electrons_eV": 2.029, "VASP_eV": {"C and Ba_sv at 400 eV": 4.463, "C_h_GW and Ba_sv_GW at 900 eV": 2.111}}, {"distance_Å": 1.6, "all_electrons_eV": -0.349, "VASP_eV": {"C and Ba_sv at 400 eV": 1.317, "C_h_GW and Ba_sv_GW at 900 eV": -0.277}}, {"distance_Å": 1.8, "all_electrons_eV": -2.701, "VASP_eV": {"C and Ba_sv at 400 eV": -1.851, "C_h_GW and Ba_sv_GW at 900 eV": -2.628}}, {"distance_Å": 2.0, "all_electrons_eV": -3.509, "VASP_eV": {"C and Ba_sv at 400 eV": -3.022, "C_h_GW and Ba_sv_GW at 900 eV": -3.428}}]}, "run_times": ["a free atom's levels in PySCF, in r²SCAN and then Hartree–Fock, to choose its frozen core, 2 runs (1 atoms): 2 to 6 s each on 16 vCPUs (AMD EPYC).", "all-electron runs of a free atom in PySCF: a search of its configurations in r²SCAN, and then LDA, PBE0, ωB97M-V, Hartree–Fock, MP2 and CCSD(T), 2 runs (1 atoms): 6 to 151 s each on 16 vCPUs (AMD EPYC).", "all-electron runs of the pair at each distance in PySCF: a search of its configurations in r²SCAN, and then LDA, PBE0, ωB97M-V, Hartree–Fock, MP2 and CCSD(T) (2 atoms): 3,832 s on 32 vCPUs (Intel Xeon).", "a search of the pair's configurations, in all-electron Hartree–Fock in PySCF (2 atoms): 542 s on 16 vCPUs (AMD EPYC).", "all-electron r²SCAN single points without spin in PySCF, of the pair and its atoms (2 atoms): 62 s on 16 vCPUs (AMD EPYC)."]}